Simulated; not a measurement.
{"title": "HF splitting its H–F bond over ZnF and O, with H₂O as the proton's relay, on fluorinated wurtzite ZnO(0001), with 5.6 bridging F per nm², at site 2", "sort": "a cation's further halogenation", "process": "chemical etching, by neutral molecules or atoms in a vacuum, with no ions, light or solvent", "equation": "*ZnF + *O + HF(g) + H₂O(g) → *ZnF–F + *O–H + H₂O(g), where F109 is shared with Zn96 and Zn102", "notation": "A star marks an atom that is bound to the rest of the solid, a dot a dangling bond, and (g) one molecule or atom in the gas. A cation is written with every halogen that touches it, shared ones included, and without its other anions, so that isn't its valence.", "surface": "fluorinated wurtzite ZnO(0001), with 5.6 bridging F per nm².", "molecules": ["HF, hydrogen fluoride", "H₂O, water"], "series": [{"series": "A molecule parts over two of the surface's atoms (the etchant: HF; the surface: fluorinated wurtzite ZnO(0001), with 5.6 bridging F per nm²; the site: 2; the cation's halogens: F; the atoms to which its halves are drawn: Zn and O)", "what_changes": "the proton's relay", "here": "H₂O"}, {"series": "A molecule parts over two of the surface's atoms (the etchant: HF; the proton's relay: H₂O; the cation's halogens: F; the atoms to which its halves are drawn: a cation and O)", "what_changes": "the surface and its site", "here": "fluorinated wurtzite ZnO(0001), with 5.6 bridging F per nm²; site 2, Zn and O"}], "method": {"slab": "The slab was cut from the bulk crystal, with 4 bilayers, of which the lowest 2 are held. It has one F for every two top Zn, at places that were sought with the learned potential PET-MAD and ranked in r²SCAN+rVV10. Its back has H on half of the O, which fills its bands. For this record DFT relaxed all but the 54 held atoms of the slab's 108 (Zn₄₈H₆O₄₈F₆), in a periodic cell of 11.17 by 11.17 Å at 120° (1.08 nm²) that is 27.5 Å high. The cell's sides and the held atoms' places were set beforehand, with our DFT code, another plane-wave PAW code.", "dft": "Plane-wave PAW DFT in VASP 6.6.1, with a cutoff of 500 eV, the Γ point alone, Gaussian smearing of 0.01 eV and a dipole correction. Each gas is one molecule in a box, at the same cutoff. The PAW datasets are VASP's F_GW_new, H_GW, O_GW_new and Zn_GW, whose projectors are applied in real space on slabs. Structures were converged on r²SCAN+rVV10's own forces, to 0.03 eV/Å unless a doubt says otherwise, by our optimiser, in which a learned potential only chooses the next point. Each energy is then a single point from a fresh start, with its total moment held at a whole number. Where a closed shell on a slab had orbitals that polarise easily, or a narrow gap, a start with opposed moments was tried too, and a triplet if that won, if the gap was narrow or, in r²SCAN+rVV10, if one atom had filled and empty levels close together. A molecule with a small gap was tried at other total moments. Other methods began from r²SCAN+rVV10's moments, and on a slab kept an open shell's total. The lowest state is given, and that search can miss a lower one. The values in HSE06-D3(BJ), rev-vdW-DF2 and RPBE are such single points on r²SCAN+rVV10's structures, and not those methods' own minima or saddles. RPBE has no dispersion term, so can put a state that dispersion binds, as it does a large adsorbed molecule, far too high. Short launches in RPBE start each run, seed its spins, and print the charges of r²SCAN+rVV10's orbitals, which they then hold still. Their energies and forces, of which VASP can warn, aren't used. HSE06's exact exchange is on VASP's coarser grid (PRECFOCK = Fast), which by an estimate puts about 1% of such cases off by 0.02 to 0.05 eV, or over 10% of a small value.", "search": "Paths were searched with the potential PET-MAD (PET-MAD-S 1.6, learned from r²SCAN without spin), with D3(BJ) added. From 3 choices of reacting atoms it relaxed 176 poses with the bonds half made, tried to climb from 26 of them to saddles, and drove the bonds from 16 other starts, and found 19 paths, repeats included. 3 of the lowest paths were then tried in DFT. The record gives one that runs downhill from the gas if there is one, and otherwise the lowest, preferring those without side reactions. Each saddle has a negative curvature in DFT, and was followed down on both sides. A lower path, or another reaction altogether, may exist. Any barrier between the gas and the path's start wasn't searched for in DFT. Beside those counts, a second search from 37 new starts, with another learned potential, offered DFT no further path. The lowest product was also sought by a second search, from new starts.", "zero_point_terms": "They are harmonic, from the vibrations of 13 atoms at and around the reacting bonds, with all the others held. DFT's are from central differences of 0.03 Å, which soften the turning of an X–H, so that a free H₂'s or HF's reads up to about 200i cm⁻¹. "}, "known_errors": ["This sort of step hasn't been checked against measurements. Where 17 saddles from the same search were set against experiments, mostly for small molecules on silicon and metals, r²SCAN+rVV10's energy from the gas was off by 0.38 eV on average (70% of their mean size), and too low in 16. These checks, and any counts of repeated searches, are from calculations in our DFT code, another code. The quickest 26 of 28 steps that were searched afresh in both codes had the same sort of outcome, though in one a search found only a part of the path. Their r²SCAN+rVV10 barriers and other energies differed by a mean 0.018 eV (under 2%), and by at most 0.05 eV but for two reaction energies (0.13 and 0.28 eV), whose searches probably found different products. The other 2 weren't compared.", "In a random 44 steps with a whole barrier, a harder search from another seed moved that by a mean 0.04 eV (3%), and lowered no highest saddle by over 0.05 eV, but in two it found only a barrier 0.3 or 0.5 eV (5 or 48%) higher. Of eight with a partial or stray path, it lowered one by 1.05 eV (75% of those barriers' mean). Of 11 with no barrier, it gave a saddle in one. ", "Energies are electronic ones, extrapolated to no smearing, with no zero-point, thermal or entropy terms and no spin–orbit coupling. They hold for this slab and coverage, and the slab's size wasn't varied for this case."], "doubts": ["The slab is undoped, so the field of the crystal's spontaneous polarisation isn't screened by carriers.", "Some of these results are doubtful; see the notes after them."], "reacting_bonds": {"mechanism_searched": "The molecule's F goes to Zn. Its H goes to O. The proton goes by way of H₂O, which takes it and gives up one of its own.", "site_and_mechanism": "over two bonded atoms", "bonds_to_form": ["Zn97–F109", "O111–H110", "O79–H112"], "bonds_to_break": ["F109–H110", "O111–H112"], "bonds_free_to_break_or_stay": ["Zn97–O79"]}, "outcome": "One saddle was found on the path. The step's largest rise is from the adsorbed complex to the products apart.", "values": [{"quantity": "barrier, for a later part of the step", "definition": "The energy of the saddle less that of the adsorbed complex. The path itself starts 0.67 eV above the latter, and no barrier between those two was calculated.", "eV": {"r²SCAN+rVV10": 1.01, "HSE06-D3(BJ)": 1.08, "rev-vdW-DF2": 1.09, "RPBE": 1.33}, "agreement": "The slab's 3 methods with dispersion span 0.08 eV, or 8% of r²SCAN+rVV10's value.", "zero_point_term_to_add_eV": {"r²SCAN+rVV10": -0.1}}, {"quantity": "saddle's energy from the gas, for a later part of the step", "definition": "The energy of the saddle less that of the reactants apart. It's negative where the saddle lies below the gas's level.", "eV": {"r²SCAN+rVV10": -1.2, "HSE06-D3(BJ)": -0.97, "rev-vdW-DF2": -0.85, "RPBE": 0.16}, "agreement": "The slab's 3 methods with dispersion agree on the sign, and span 0.35 eV, or 29% of r²SCAN+rVV10's value. RPBE, without dispersion, has the opposite sign to r²SCAN+rVV10.", "zero_point_term_to_add_eV": {"r²SCAN+rVV10": 0.09}}, {"quantity": "reverse barrier, for a part of the step", "definition": "The energy of the saddle less that of the path's end.", "eV": {"r²SCAN+rVV10": 0.72, "HSE06-D3(BJ)": 0.69, "rev-vdW-DF2": 0.62, "RPBE": 0.74}, "agreement": "The slab's 3 methods with dispersion span 0.10 eV, or 14% of r²SCAN+rVV10's value.", "zero_point_term_to_add_eV": {"r²SCAN+rVV10": -0.1}}, {"quantity": "largest rise", "definition": "Each method's own largest rise from one state to a later one, between the reactants and the products, among the states that it calculated. In r²SCAN+rVV10 it's from the adsorbed complex to the products apart.", "eV": {"r²SCAN+rVV10": 1.19, "HSE06-D3(BJ)": 1.24, "rev-vdW-DF2": 1.26, "RPBE": 1.33}, "agreement": "The slab's 3 methods with dispersion span 0.07 eV, or 6% of r²SCAN+rVV10's value.", "zero_point_term_to_add_eV": {"r²SCAN+rVV10": -0.08}}, {"quantity": "adsorption energy", "definition": "The energy of the adsorbed complex less that of the reactants apart. It's negative where the gas binds, before it reacts. Only places near the reacting sites were searched.", "eV": {"r²SCAN+rVV10": -2.21, "HSE06-D3(BJ)": -2.05, "rev-vdW-DF2": -1.94, "RPBE": -1.17}, "agreement": "The slab's 3 methods with dispersion agree on the sign, and span 0.27 eV, or 12% of r²SCAN+rVV10's value. RPBE, without dispersion, has the same sign as r²SCAN+rVV10.", "zero_point_term_to_add_eV": {"r²SCAN+rVV10": 0.19}}, {"quantity": "reaction energy", "definition": "The energy of the products apart less that of the reactants apart. It's negative where the step releases energy. The surface after was relaxed from this path's end, and may not be in its lowest form.", "eV": {"r²SCAN+rVV10": -1.02, "HSE06-D3(BJ)": -0.81, "rev-vdW-DF2": -0.68, "RPBE": -0.23}, "agreement": "The slab's 3 methods with dispersion agree on the sign, and span 0.34 eV, or 33% of r²SCAN+rVV10's value. RPBE, without dispersion, has the same sign as r²SCAN+rVV10.", "zero_point_term_to_add_eV": {"r²SCAN+rVV10": 0.11}}, {"quantity": "reaction energy before anything leaves", "definition": "The energy of the path's end less that of the reactants apart.", "eV": {"r²SCAN+rVV10": -1.93, "HSE06-D3(BJ)": -1.65, "rev-vdW-DF2": -1.47, "RPBE": -0.58}, "agreement": "The slab's 3 methods with dispersion agree on the sign, and span 0.46 eV, or 24% of r²SCAN+rVV10's value. RPBE, without dispersion, has the same sign as r²SCAN+rVV10.", "zero_point_term_to_add_eV": {"r²SCAN+rVV10": 0.19}}, {"quantity": "desorption energy of what leaves", "definition": "The energy of the products apart less that of the path's end. It includes the surface's relaxation afterwards, and no barrier to it was searched for.", "eV": {"r²SCAN+rVV10": 0.91, "HSE06-D3(BJ)": 0.84, "rev-vdW-DF2": 0.79, "RPBE": 0.35}, "agreement": "The slab's 3 methods with dispersion agree on the sign, and span 0.12 eV, or 13% of r²SCAN+rVV10's value. RPBE, without dispersion, has the same sign as r²SCAN+rVV10.", "zero_point_term_to_add_eV": {"r²SCAN+rVV10": -0.08}}], "notes": ["A separate search over sites and conformers found no product of this equation alone that lies more than 0.05 eV below this path's."], "states": {"about": "All of these are r²SCAN+rVV10's, unless a key names another method. An atom's number is its place in the cell, and a bonded neighbour is any atom within about 1.3 times the sum of the covalent radii, which at a saddle can be a mere contact. Energies count from the surface before the step, with any arriving gas far away. An imaginary wavenumber is from DFT's curvature along a direction that the optimiser's model gave, so its size is roughly a lower limit. Stiff vibrations are the harmonic ones above 1300 cm⁻¹, of the atoms around the reacting bonds alone. A slab's gap and edges are those of the whole thin slab at its k-points, surface states and underside included, so they aren't the material's own. Where a molecule has no bound empty level, its LUMO is a state of its box. The dipole is the whole cell's, and is positive where its positive end is on top. Bader's charges are from VASP's smooth valence density, in basins that critic2 found, and in tests lay up to 0.23 e from those of our DFT code (about 6% of Si's, and 10% of H's). ", "in_order": [{"state": "the surface before the step", "is": "a minimum", "lengths_Å": {"Zn97–O79": 1.94}, "bonded_neighbours_Å": {"O79": "Zn97 1.94, Zn67 2.01, Zn91 2.04, Zn96 2.05", "Zn97": "O85 1.93, O88 1.93, O79 1.94, F103 2.07"}, "bader_charges_e": {"O79": -1.24, "Zn97": 1.3}, "gap_eV": {"r²SCAN+rVV10": 1.59, "HSE06-D3(BJ)": 2.91}, "band_edges_from_the_vacuum_eV": {"r²SCAN+rVV10": {"highest_filled": -6.81, "lowest_empty": -5.22}, "HSE06-D3(BJ)": {"highest_filled": -7.64, "lowest_empty": -4.73}}, "dipole_e_Å": -1.21}, {"state": "the first arriving gas", "is": "a molecule of HF", "lengths_Å": {"F109–H110": 0.92}, "stiff_vibrations_per_cm": [4055], "bonded_neighbours_Å": {"F109": "H110 0.92", "H110": "F109 0.92"}, "bader_charges_e": {"F109": -0.77, "H110": 0.77}, "homo_lumo_gap_eV": {"r²SCAN+rVV10": 9.72, "HSE06-D3(BJ)": 10.73}}, {"state": "the second arriving gas", "is": "a molecule of H₂O", "lengths_Å": {"O111–H112": 0.96}, "stiff_vibrations_per_cm": [1629, 3778, 3882], "bonded_neighbours_Å": {"O111": "H112 0.96, H113 0.96", "H112": "O111 0.96"}, "bader_charges_e": {"O111": -1.25, "H112": 0.62}, "homo_lumo_gap_eV": {"r²SCAN+rVV10": 7.19, "HSE06-D3(BJ)": 7.95}}, {"state": "the adsorbed complex", "is": "a minimum off the path, the lowest that was found with the gas whole, which may lie at another site", "energy_eV": -2.21, "lengths_Å": {"O111–H110": 5.32, "F109–H110": 1.07, "O111–H112": 0.98, "F109–Zn100": 2.03, "O111–Zn96": 2.03}, "stiff_vibrations_per_cm": [1637, 1815, 3402, 3465], "bonded_neighbours_Å": {"Zn96": "O89 1.98, O79 1.98, O84 1.99, O111 2.03", "Zn100": "O82 1.91, O86 1.93, O88 1.94, F109 2.03", "F109": "H110 1.07, Zn100 2.03", "H110": "F109 1.07, F107 1.23", "O111": "H112 0.98, H113 0.98, Zn96 2.03", "H112": "O111 0.98"}, "bader_charges_e": {"Zn96": 1.29, "Zn100": 1.29, "F109": -0.78, "H110": 0.75, "O111": -1.32, "H112": 0.69, "sum over the atoms from the gas": 0.04}, "gap_eV": {"r²SCAN+rVV10": 1.62, "HSE06-D3(BJ)": 2.94}, "dipole_e_Å": -1.26, "other_bonds_since_the_reactants": "Zn96–O111, Zn100–F109 and F107–H110 formed, and Zn96–F104, Zn96–F108 and Zn100–F107 parted"}, {"state": "the path's start", "is": "a minimum", "energy_eV": -1.54, "lengths_Å": {"Zn97–F109": 3.88, "O111–H110": 1.65, "O79–H112": 2.81, "F109–H110": 0.96, "O111–H112": 0.97, "Zn97–O79": 1.97}, "other_bonds_since_the_reactants": "Zn96–O111 and Zn102–F109 formed, and Zn91–F108 and Zn96–F108 parted"}, {"state": "the saddle", "is": "a saddle", "energy_eV": -1.2, "lengths_Å": {"Zn97–F109": 2.34, "O111–H110": 1.39, "O79–H112": 1.29, "F109–H110": 1.02, "O111–H112": 1.14, "Zn97–O79": 1.99}, "angles_deg": {"H110–F109–Zn97": 101, "O79–Zn97–F109": 91, "F109–H110–O111": 154, "H112–O111–H110": 94, "O111–H112–O79": 172, "Zn97–O79–H112": 99}, "imaginary_wavenumber_per_cm": 359, "stiff_vibrations_per_cm": [1409, 1700, 2267, 2604], "bonded_neighbours_Å": {"O79": "Zn91 1.97, Zn97 1.99, Zn67 2.03", "Zn97": "O85 1.94, O88 1.96, O79 1.99, F103 2.08", "F109": "H110 1.02", "H110": "F109 1.02", "O111": "H113 1.04, H112 1.14, Zn96 1.95", "H112": "O111 1.14"}, "bader_charges_e": {"O79": -1.27, "Zn97": 1.34, "F109": -0.8, "H110": 0.75, "O111": -1.32, "H112": 0.63}, "gap_eV": {"r²SCAN+rVV10": 1.64, "HSE06-D3(BJ)": 2.96}, "dipole_e_Å": -1.38, "other_bonds_since_the_reactants": "Zn96–O111 formed, and O79–Zn96, Zn91–F108 and Zn96–F108 parted"}, {"state": "the path's end", "is": "a minimum", "energy_eV": -1.93, "lengths_Å": {"Zn97–F109": 2.09, "O111–H110": 0.96, "O79–H112": 0.97, "F109–H110": 2.46, "O111–H112": 1.98, "Zn97–O79": 2.1}, "stiff_vibrations_per_cm": [1580, 2131, 3666, 3797], "bonded_neighbours_Å": {"O79": "H112 0.97, Zn91 2.03, Zn67 2.05, Zn97 2.10", "Zn97": "O85 1.95, O88 1.97, O79 2.10, F103 2.07, F109 2.09", "F109": "Zn97 2.09, Zn102 2.15, Zn96 2.17", "H110": "O111 0.96", "O111": "H110 0.96, H113 1.06, Zn96 2.03", "H112": "O79 0.97"}, "bader_charges_e": {"O79": -1.28, "Zn97": 1.37, "F109": -0.78, "H110": 0.65, "O111": -1.31, "H112": 0.62}, "gap_eV": {"r²SCAN+rVV10": 1.62, "HSE06-D3(BJ)": 2.95}, "dipole_e_Å": -1.18, "other_bonds_since_the_reactants": "Zn96–F109, Zn96–O111 and Zn102–F109 formed, and O79–Zn96, Zn91–F108 and Zn96–F108 parted"}, {"state": "the surface after the step", "is": "a minimum", "lengths_Å": {"Zn97–F109": 2.11, "O79–H112": 0.97, "Zn97–O79": 2.07}, "stiff_vibrations_per_cm": [3603], "bonded_neighbours_Å": {"O79": "H112 0.97, Zn67 2.01, Zn97 2.07, Zn91 2.07", "Zn97": "O85 1.94, O88 1.98, O79 2.07, F103 2.10, F109 2.11", "F109": "Zn96 2.04, Zn97 2.11, Zn102 2.27", "H112": "O79 0.97"}, "bader_charges_e": {"O79": -1.27, "Zn97": 1.37, "F109": -0.77, "H112": 0.62}, "gap_eV": {"r²SCAN+rVV10": 1.63, "HSE06-D3(BJ)": 2.95}, "band_edges_from_the_vacuum_eV": {"r²SCAN+rVV10": {"highest_filled": -6.93, "lowest_empty": -5.31}, "HSE06-D3(BJ)": {"highest_filled": -7.78, "lowest_empty": -4.83}}, "dipole_e_Å": -1.27, "other_bonds_since_the_reactants": "Zn96–F109 and Zn102–F109 formed, and O79–Zn96 parted"}, {"state": "the leaving gas", "is": "a molecule of H₂O", "lengths_Å": {"O111–H110": 0.96}, "stiff_vibrations_per_cm": [1629, 3779, 3883], "bonded_neighbours_Å": {"H110": "O111 0.96", "O111": "H110 0.96, H113 0.96"}, "bader_charges_e": {"H110": 0.61, "O111": -1.22}, "homo_lumo_gap_eV": {"r²SCAN+rVV10": 7.2, "HSE06-D3(BJ)": 7.96}}]}, "structures": {"about": "Positions in Å of the reacting groups and the atoms that hold them, with the vacuum along +z. The minima and saddles are r²SCAN+rVV10's. The slab is periodic in its plane, so two bonded atoms may be printed a cell apart.", "the path's start": "Zn67 -3.80 9.65 12.93; O79 -3.82 9.72 14.98; O85 -1.12 7.97 14.67; O88 -1.08 11.23 14.59; Zn91 -4.83 11.40 15.34; Zn96 -4.77 7.96 15.43; Zn97 -1.88 9.62 15.30; Zn102 -1.92 6.37 15.49; F103 -0.33 9.63 16.66; F109 -2.93 6.64 17.55; H110 -3.73 7.15 17.66; O111 -4.76 8.43 17.47; H112 -4.26 9.22 17.70; H113 -5.77 8.71 17.52", "the saddle": "Zn67 -3.81 9.65 13.00; O79 -3.73 9.96 15.00; O85 -1.09 8.02 14.65; O88 -1.03 11.21 14.64; Zn91 -4.83 11.57 15.33; Zn96 -5.06 7.45 15.71; Zn97 -1.82 9.62 15.46; Zn102 -1.88 6.44 15.44; F103 -0.13 9.65 16.68; F109 -2.44 8.15 17.17; H110 -3.39 8.45 17.35; O111 -4.65 8.89 16.96; H112 -4.27 9.46 16.05; H113 -5.58 9.26 17.27", "the path's end": "Zn67 -3.81 9.67 12.85; O79 -3.75 10.05 14.86; O85 -1.02 8.00 14.60; O88 -1.11 11.16 14.69; Zn91 -4.90 11.64 15.40; Zn96 -4.85 7.50 15.99; Zn97 -1.83 9.52 15.51; Zn102 -1.92 6.49 15.47; F103 -0.14 9.61 16.71; F109 -2.85 8.07 16.61; H110 -4.62 9.15 17.93; O111 -5.17 9.15 17.14; H112 -4.30 9.45 15.39; H113 -6.19 9.34 17.36"}, "notes_on_the_results": {"doubts": ["The path's start lies 0.67 eV above the adsorbed complex. No path up to it was converged, so a higher saddle may lie there.", "One of the potential's lowest adsorbed complexes reacted as DFT relaxed it, by this step or another, so there may be a way with no barrier.", "By the path's start F108 has already moved by over 1 Å, with Zn91–F108 and Zn96–F108 parted. No saddle was located for that, and one may lie higher.", "In the adsorbed complex, from which the barrier counts, the gas is bonded to Zn96 and Zn100 and not to the reacting site. It binds there by 2.21 eV in r²SCAN+rVV10, so much of that value may be its release, and not the reaction's own barrier."]}, "run_times": ["search for the step's paths with the learned potential PET-MAD and D3(BJ) (113 atoms): 4,294 s on 16 vCPUs (AMD EPYC).", "starts for a second search with the learned potential PET-MAD and D3(BJ) (113 atoms): 298 s on 8 vCPUs (AMD EPYC).", "searches for saddles and their ends with a learned potential, and not DFT (113 atoms): 156 s on one shared H100.", "r²SCAN+rVV10 relaxation in VASP, with the learned potential PET-MAD choosing the steps, 10 runs (108 to 113 atoms): 555 to 3,347 s each on 32 vCPUs (AMD EPYC, Intel Xeon).", "r²SCAN+rVV10 single point in VASP, after a rough start in RPBE, 13 runs (108 to 113 atoms): 564 to 1,156 s each on 32 vCPUs (AMD EPYC, Intel Xeon).", "r²SCAN+rVV10 relaxation of a molecule in VASP, with the learned potential PET-MAD choosing the steps, 3 runs (2 to 3 atoms): 79 to 112 s each on 8 vCPUs (AMD EPYC).", "r²SCAN+rVV10 single point of a molecule in VASP, after a rough start in RPBE, 3 runs (2 to 3 atoms): 91 to 103 s each on 8 vCPUs (AMD EPYC).", "r²SCAN+rVV10 search for saddles and their ends in VASP, with the learned potential PET-MAD choosing the steps (113 atoms): 11,265 s on 32 vCPUs (Intel Xeon).", "search for the lowest product with the learned potential PET-MAD and D3(BJ), 2 runs (110 to 113 atoms): 329 to 368 s each on 16 vCPUs (AMD EPYC).", "first guesses at the step's saddles with the learned potential PET-MAD and D3(BJ) (110 atoms): 373 s on 16 vCPUs (AMD EPYC).", "relaxations with a learned potential, and not DFT (110 atoms): 36 s on one shared H100.", "checks of the proposed structures with the learned potential PET-MAD and D3(BJ) (110 atoms): 25 s on 8 vCPUs (Intel Xeon).", "rev-vdW-DF2 single point of a molecule in VASP, after a rough start in RPBE, 3 runs (2 to 3 atoms): 30 to 38 s each on 8 vCPUs (AMD EPYC, Intel Xeon).", "RPBE single point of a molecule in VASP, after a rough start in RPBE, 3 runs (2 to 3 atoms): 17 to 20 s each on 8 vCPUs (AMD EPYC, Intel Xeon).", "HSE06-D3(BJ) single point of a molecule in VASP, after a rough start in RPBE, 3 runs (2 to 3 atoms): 21 to 30 s each on 8 vCPUs (AMD EPYC, Intel Xeon).", "rev-vdW-DF2 single point in VASP, after a rough start in RPBE, 5 runs (108 to 113 atoms): 678 to 891 s each on 16 vCPUs (AMD EPYC, Intel Xeon).", "RPBE single point in VASP, after a rough start in RPBE, 5 runs (108 to 113 atoms): 536 to 1,040 s each on 16 vCPUs (AMD EPYC, Intel Xeon).", "HSE06-D3(BJ) single point in VASP, after a rough start in RPBE, 5 runs (108 to 113 atoms): 893 to 1,609 s each on 32 vCPUs (AMD EPYC).", "r²SCAN+rVV10 force constants by finite differences in VASP, 5 runs (108 to 113 atoms): 7,930 to 18,267 s each on 32 vCPUs (AMD EPYC, Intel Xeon).", "r²SCAN+rVV10 force constants by finite differences in VASP, 3 runs (2 to 3 atoms): 263 to 425 s each on 8 vCPUs (AMD EPYC, Intel Xeon)."]}